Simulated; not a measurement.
{"formula": "Ra3Y4O9", "space_group": "R32", "property": "electric field gradients and quadrupole couplings", "method": {"name": "r²SCAN", "program": "dft", "known_error": "In our tests on 74 crystals, 83 quadrupole couplings of various elements lay typically 10% from the measured ones, and within 25% four times in five, though small ones can be far off."}, "notes": ["The gradients are for atoms at rest. Vzz is the tensor's principal value of largest size. A coupling is the size of eQVzz/h, for the isotope's tabulated quadrupole moment Q (Stone, IAEA, INDC(NDS)-0833, 2021). A site's number counts its element's sites in the structure's order.", "We haven't compared a gradient at Ra1 and Ra2 with measurement, so the known error doesn't cover it.", "The values leave out spin–orbit coupling.", "The remaining notes are on the crystal's structure and ground state.", "Nearly all the compounds of Ra from which the hull is built are copies of like elements' compounds, so a missing competing phase is likelier than usual.", "The gap in r²SCAN is typically 20 to 30% too narrow, by our tests."], "structure": {"cell": {"a": 6.162, "c": 25.576}, "sites": [["Ra", "3a", 0, 0, 0], ["Ra", "6c", 0, 0, 0.4188], ["Y", "6c", 0, 0, 0.1571], ["Y", "6c", 0, 0, 0.2817], ["O", "9d", 0.5406, 0, 0], ["O", "18f", 0.0128, 0.4714, 0.4437]], "relaxed_in": "r²SCAN", "starting_structure": "a guess, made by putting other elements into another crystal's structure, with its cell estimated from like compounds, by learned potentials and a fit to DFT's volumes"}, "values": {"sites": {"Ra1": {"Vzz_1e21_V_per_m2": 26.9, "asymmetry": 0.0}, "Ra2": {"Vzz_1e21_V_per_m2": 31.1, "asymmetry": 0.0}, "Y1": {"Vzz_1e21_V_per_m2": -6.57, "asymmetry": 0.0}, "Y2": {"Vzz_1e21_V_per_m2": -5.56, "asymmetry": 0.0}, "O1": {"Vzz_1e21_V_per_m2": -2.74, "asymmetry": 0.05, "Vzz_axis": "towards a neighbouring Y", "isotope": "17O", "quadrupole_coupling_size_MHz": 1.69, "highest_NQR_line_MHz": 0.508}, "O2": {"Vzz_1e21_V_per_m2": -2.42, "asymmetry": 0.29, "Vzz_axis": "towards a neighbouring Y", "isotope": "17O", "quadrupole_coupling_size_MHz": 1.5, "highest_NQR_line_MHz": 0.443}}}, "ground_state": {"method": "r²SCAN", "program": "dft", "energy_above_hull_meV_per_atom": 0, "magnetic_order": "none"}, "notes_on_the_results": {"notes": ["By Löwdin's projections, O1's p orbital along the axis of Vzz holds 1.69 electrons, and the two across it 1.66 each on average; O2's p orbital along the axis of Vzz holds 1.68 electrons, and the two across it 1.67 each on average. These counts move charge from anions to cations, so they compare only between sites with like neighbours, and to about 0.03 electron. In our tests an imbalance of under 0.2 electron followed the gradient poorly."]}, "run_times": {"this_property": ["r²SCAN single point with electric field gradients (16 atoms, 196 k-points): 45 s on 4 vCPUs (Intel Xeon).", "r²SCAN single point (16 atoms, 196 k-points): 62 s on 4 vCPUs (Intel Xeon).", "Together these used 7.1 vCPU-minutes."]}}